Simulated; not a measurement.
{"formula": "NaCrHfS4", "space_group": "P2/m", "property": "Bader charges", "method": {"name": "r²SCAN, with Bader's analysis of the density", "program": "our DFT code", "known_error": "In our tests on over 100 crystals, our DFT code's and VASP's mean charges of an element differed by 0.01 e in the median, and by about 0.3 e at most, in perchlorates, where our DFT code's match a calculation with all the electrons."}, "notes": ["A Bader charge is not an oxidation state: in a salt it's usually smaller, and in an alloy it also counts how the atoms share the space.", "Our own script averages the atoms' charges, and gives any maximum of the density on a bond between two like atoms of a non-metal or metalloid to those atoms.", "The values leave out spin–orbit coupling.", "The remaining notes are on the crystal's structure and ground state.", "r²SCAN can choose the wrong magnetic order, or give one to a crystal that really has none."], "caution": "The crystal's structure or ground state is in some doubt; see the notes after the results.", "structure": {"cell": {"a": 6.137, "b": 3.608, "c": 6.851, "beta": 91.13}, "sites": [["Na", "1a", 0, 0, 0], ["Cr", "1c", 0, 0, 0.5], ["Hf", "1h", 0.5, 0.5, 0.5], ["S", "2m", 0.3298, 0, 0.707], ["S", "2n", 0.1486, 0.5, 0.2997]], "relaxed_in": "r²SCAN", "starting_structure": "a calculated one, made by putting other elements into a structure from the Materials Project or the Crystallography Open Database and relaxing it with the learned potential PET-OMat"}, "values": {"mean_charges_e": {"Na": 0.87, "Cr": 1.41, "Hf": 2.27, "S": -1.14}, "mean_basin_volumes_Å3": {"Na": 9.7, "Cr": 9.8, "Hf": 12.0, "S": 29.6}}, "ground_state": {"method": "r²SCAN", "program": "our DFT code", "energy_above_hull_meV_per_atom": 0, "magnetic_order": "antiferromagnetic"}, "notes_on_the_results": {"notes": ["The remaining notes are on the crystal's structure and ground state.", "Without a U, the gap in r²SCAN of a compound with moments on an open d shell can be several times too narrow."]}, "run_times": {"this_property": ["Our DFT code, r²SCAN single point with Bader charges (14 atoms, 120 k-points, spin-polarised): 33 s on 16 vCPUs (Intel Xeon)."]}}